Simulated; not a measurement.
{"formula": "K2RuO4", "space_group": "Pnma", "property": "Bader charges", "method": {"name": "r²SCAN, with Bader's analysis of the density", "program": "our DFT code", "known_error": "In our tests on over 100 crystals, our DFT code's and VASP's mean charges of an element differed by 0.01 e in the median, and by about 0.3 e at most, in perchlorates, where our DFT code's match a calculation with all the electrons."}, "notes": ["A Bader charge is not an oxidation state: in a salt it's usually smaller, and in an alloy it also counts how the atoms share the space.", "Our own script averages the atoms' charges, and gives any maximum of the density on a bond between two like atoms of a non-metal or metalloid to those atoms.", "The remaining notes are on the crystal's structure and ground state.", "r²SCAN can choose the wrong magnetic order, or give one to a crystal that really has none."], "caution": "The crystal's structure or ground state is in some doubt; see the notes after the results.", "structure": {"cell": {"a": 7.75, "b": 6.07, "c": 10.66}, "sites": [["K", "4c", 0, 0.25, 0.2065], ["K", "4c", 0.1525, 0.25, 0.5677], ["Ru", "4c", 0.2117, 0.25, 0.9202], ["O", "4c", 0.3173, 0.25, 0.069], ["O", "4c", 0.4861, 0.25, 0.5644], ["O", "8d", 0.212, 0.5129, 0.3408]], "relaxed_in": "r²SCAN", "starting_structure": "a calculated one from the Materials Project"}, "values": {"mean_charges_e": {"K": 0.88, "Ru": 2.05, "O": -0.95}, "mean_basin_volumes_Å3": {"K": 19.8, "Ru": 12.6, "O": 18.3}}, "ground_state": {"method": "r²SCAN", "program": "our DFT code", "energy_above_hull_meV_per_atom": 33, "magnetic_order": "antiferromagnetic"}, "notes_on_the_results": {"notes": ["The remaining notes are on the crystal's structure and ground state.", "The crystal lies 33 meV per atom above another structure of this formula, one built by analogy with a form of Na₂RuO₄, in space group P2_1/c.", "Without a U, the gap in r²SCAN of a compound with moments on an open d shell can be several times too narrow.", "The ground state leaves out spin–orbit coupling, which is strong on Ru, and can change or remove the moments, and with them the order and any gap."]}, "run_times": {"this_property": ["Our DFT code, r²SCAN single point with Bader charges (56 atoms, 48 k-points, spin-polarised): 99 s on 16 vCPUs (AMD EPYC)."]}}